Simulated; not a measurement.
{"material": "amorphous Co₆₄P₂₂Nb₁₄", "nominal_atomic_percent": {"Co": 64.0, "Nb": 14.0, "P": 22.0}, "how_its_cells_were_made": "The learned potential PET-OMat-S 1.0 cooled 4 melts of about 100 atoms (starting temperature 1800 to 2100 K) at 20 to 23 K/ps, with its pressure corrected to DFT's, to 45% of their starting temperature, and then to 300 K in a few ps. VASP, in r²SCAN at one k-point, with collinear spin from a ferromagnetic start, then relaxed each glass's atoms and volume at 0 K. So fast a quench leaves more disorder than a real glass has, and the composition may really crystallise or unmix.", "cell": "Number 1 of 4. One cell's values scatter about the glass's.", "atoms_in_the_cell": {"Co": 64, "Nb": 14, "P": 22}, "structure": {"method": "A learned potential's quench, relaxed in r²SCAN by VASP.", "cubic_cell_side_angstrom": 10.563, "positions_angstrom": {"Co": [[0.17, 8.31, 10.31], [9.46, 9.89, 8.37], [7.76, 2.86, 3.34], [4.28, 2.94, 5.78], [5.7, 4.99, 8.85], [9.12, 8.56, 1.71], [4.34, 4.06, 10.51], [9.91, 3.84, 7.61], [3.27, 5.41, 1.52], [6.63, 3.02, 10.0], [10.13, 6.61, 2.97], [2.15, 7.0, 3.14], [4.57, 8.73, 7.82], [0.05, 10.31, 2.85], [9.0, 3.92, 5.24], [5.17, 9.89, 3.91], [6.95, 8.22, 0.49], [4.34, 0.29, 9.25], [2.53, 9.53, 3.0], [7.82, 0.64, 7.08], [1.87, 7.25, 6.93], [8.29, 4.96, 8.99], [8.43, 7.55, 8.92], [10.27, 4.12, 10.28], [2.22, 1.83, 6.56], [2.53, 8.81, 8.89], [6.88, 6.16, 6.99], [1.02, 6.03, 0.79], [10.23, 1.37, 6.95], [5.3, 0.25, 6.68], [5.91, 1.47, 2.38], [1.29, 0.49, 4.77], [1.55, 3.52, 1.46], [6.77, 9.59, 8.76], [10.21, 1.88, 4.12], [8.2, 6.45, 4.76], [6.48, 4.38, 4.95], [4.18, 6.45, 6.97], [4.67, 8.76, 10.4], [2.05, 3.18, 4.38], [1.72, 1.32, 2.39], [6.0, 7.33, 8.82], [6.31, 1.5, 4.96], [2.35, 4.46, 6.96], [6.64, 0.48, 0.19], [7.03, 8.4, 3.22], [7.72, 6.49, 2.08], [2.77, 1.85, 0.03], [3.71, 2.91, 2.2], [10.41, 3.97, 3.04], [9.78, 2.08, 1.77], [9.72, 7.71, 6.6], [1.15, 9.89, 6.8], [8.35, 4.24, 1.11], [9.32, 6.43, 0.31], [2.14, 4.37, 9.9], [9.59, 10.19, 5.38], [1.23, 2.88, 8.52], [5.15, 6.41, 0.37], [2.58, 7.9, 0.79], [7.21, 9.9, 5.16], [4.01, 0.2, 1.59], [3.31, 9.42, 5.52], [10.19, 0.07, 0.43]], "Nb": [[4.1, 2.73, 8.33], [0.4, 5.93, 8.65], [1.19, 0.45, 8.99], [3.91, 5.15, 4.32], [7.27, 3.26, 7.24], [4.55, 7.65, 2.42], [0.86, 8.5, 4.67], [5.66, 8.02, 5.58], [3.35, 6.36, 9.32], [8.96, 1.92, 9.35], [5.86, 4.5, 1.98], [3.6, 1.08, 4.23], [8.16, 0.24, 2.96], [0.56, 5.62, 5.29]], "P": [[7.7, 2.15, 1.22], [8.46, 9.62, 10.32], [7.13, 5.81, 10.56], [7.79, 8.78, 6.99], [9.01, 8.41, 4.05], [8.95, 5.62, 6.8], [8.42, 1.7, 5.3], [5.16, 4.62, 6.77], [1.71, 4.97, 3.05], [0.58, 2.14, 0.11], [6.18, 6.3, 3.78], [0.73, 8.3, 1.95], [8.56, 4.89, 3.29], [3.2, 0.08, 7.35], [6.33, 1.26, 8.59], [5.26, 2.97, 3.8], [2.68, 10.0, 0.15], [0.53, 3.17, 5.92], [3.1, 7.32, 5.11], [4.9, 2.03, 0.47], [5.95, 9.74, 1.86], [0.47, 8.38, 8.19]]}}, "density": {"method": "The volume that VASP's r²SCAN gave after the learned potential's quench.", "known_error": "Against 31 measured amorphous metals it was 3% high on average, and its root-mean-square error in a change was 9%.", "g_per_cm3": 8.11}}